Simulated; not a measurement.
{"formula": "La4InTe2Se", "space_group": "P2/m", "property": "orbital make-up of the electronic states", "method": {"name": "r²SCAN+rVV10, with Löwdin's projections of the states", "program": "our DFT code", "known_error": "In our tests on 61 crystals, our DFT code and VASP agreed within 0.05 eV on a centre and 1 point on a share nine times in ten, but another choice of orbitals often changes a share by 10 to 60% of itself, and typically moves a centre by 0.1 eV, or by 0.3 for an early metal's d and 0.7 for a metal's p."}, "notes": ["Our DFT code projects the states on free atoms' orbitals, made orthogonal by Löwdin's method, and our own script averages over energy, so counts and shares are approximate.", "A shell's centre is the mean energy of the middle 80% of its filled states, over all its element's atoms, and its marks are the means around their 10% and 90% points. Its count includes its share of the bonds, so a formally empty shell has one too.", "Energies are from the Fermi level, and states are counted down to −12 eV, or −17 for La 5d, In 5s, In 5p, Te 5s, Te 5p and Se 4p. A shell may have gaps between its marks, so its centre is a mean and needn't be a level. Weight in a distant band can pull a mark far out, and the centre too.", "Densities of states are of both spins, and are converged to about 5%, except beside narrow peaks and in dips. Those at the Fermi level are averaged over about 0.1 eV, so beside a steep edge they take in its tail.", "The rest of the states lies in shells that aren't named, such as most elements' outer s, or in no orbital, as between the atoms. Most metals' empty p shells aren't projected on, so their neighbours' counts and shares take in part of that weight.", "The d shell of La is wide enough to take in part of the neighbours' states, so its weight in the filled states and at the Fermi level can be too high.", "The f shell of La is empty in the free atom, so its count is mixed in from other states, and its weight in the filled states and at the Fermi level depends much on the projection.", "These states are calculated without spin–orbit coupling, which would split In 5p, Se 4p and Te 5p."], "structure": {"cell": {"a": 7.839, "b": 4.467, "c": 7.932, "beta": 108.86}, "sites": [["La", "2m", 0.258, 0, 0.766], ["La", "2n", 0.2511, 0.5, 0.2411], ["In", "1a", 0, 0, 0], ["Te", "1f", 0, 0.5, 0.5], ["Te", "1g", 0.5, 0, 0.5], ["Se", "1e", 0.5, 0.5, 0]], "relaxed_in": "r²SCAN+rVV10", "starting_structure": "a calculated one from the Alexandria database"}, "values": {"filled_shells": {"La 5d": {"electrons_per_atom": 2.1, "centre_eV": -2.55, "lower_mark_eV": null, "upper_mark_eV": -0.4}, "La 4f": {"electrons_per_atom": 0.1, "centre_eV": -2.01, "lower_mark_eV": -4.2, "upper_mark_eV": -0.2}, "In 5s": {"electrons_per_atom": 1.2, "centre_eV": -5.09, "lower_mark_eV": -5.6, "upper_mark_eV": -3.7}, "In 5p": {"electrons_per_atom": 2.2, "centre_eV": -0.87, "lower_mark_eV": -2.2, "upper_mark_eV": -0.4}, "Te 5s": {"electrons_per_atom": 1.6, "centre_eV": -12.0, "lower_mark_eV": -12.1, "upper_mark_eV": -11.9}, "Te 5p": {"electrons_per_atom": 4.4, "centre_eV": -3.71, "lower_mark_eV": -4.6, "upper_mark_eV": -3.1}, "Se 4p": {"electrons_per_atom": 4.5, "centre_eV": -4.17, "lower_mark_eV": -4.7, "upper_mark_eV": -3.4}}, "states_at_the_fermi_level_per_eV_per_atom": 0.55, "mean_states_per_eV_per_atom_in_ranges_from_the_fermi_level": {"−1.5 to 0 eV": 0.58, "−0.3 to 0 eV": 0.38, "0 to 0.3 eV": 0.55, "0 to 1.5 eV": 1.44}, "shares_at_the_fermi_level_percent": {"La 5d": 65, "In 5p": 13, "La 4f": 12, "Te 5p": 4, "Se 4p": 1, "the rest": 5}, "states_at_the_fermi_level_per_eV_per_atom_of_its_element": {"La 5d": 0.72, "La 4f": 0.13, "In 5s": 0.003, "In 5p": 0.58, "Te 5s": 0.004, "Te 5p": 0.083, "Se 4p": 0.045}}, "ground_state": {"method": "r²SCAN+rVV10", "program": "our DFT code", "energy_above_hull_meV_per_atom": 41, "magnetic_order": "none"}, "notes_on_the_results": {"notes": ["Part of La 5d lies far down, among the s bands, which pull its lower mark down to −7.2 eV, so that isn't given as a value.", "Within 1.5 eV of the Fermi level the density of states, per eV and atom and averaged over about 0.1 eV, is highest (8.06) at the upper end of that range. Unaveraged, it is under 0.002, as in a gap or a very light band, from about −2.68 to −1.43 eV."]}, "run_times": {"this_property": ["Our DFT code, r²SCAN+rVV10 single point with density of states (8 atoms, 200 k-points, 1,215-point k-mesh for the density of states): 47 s on 16 vCPUs (AMD EPYC)."]}}